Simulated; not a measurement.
{"material": "amorphous Ge₅₀Se₅₀", "family": "infrared chalcogenide glasses", "design": {"base": "Se", "second": "Ge", "second_percent": 50, "third": null, "third_percent": 0, "fourth": null, "fourth_percent": 0}, "nominal_atomic_percent": {"Ge": 50.0, "Se": 50.0}, "method": "One cell of this glass, which learned potentials quenched from the melt and DFT then relaxed. One cell's values scatter about the glass's. The melts were cooled under a load, which was chosen to bring six trial glasses near their measured densities. So fast a quench leaves more disorder than a real glass has, and the composition may really crystallise or unmix. VASP then calculated the cells in r²SCAN+rVV10 at one k-point, without spin. A cell counts as relaxed if no force is over 0.15 eV/Å. A learned potential proposes how the ions follow a strain or a field, and directions in which it slides are pinned. That can leave one cell's modulus a fifth too high. The moduli are Voigt's averages, an upper bound. Neighbours are counted within 0.4 Å of the sum of their covalent radii but not across four-membered rings, and their means are over the atoms. The mean bond length averages each kind of bond's median. The formation energy is from the elements' crystals and molecules, whose runs had their own cutoff and k-meshes, with no correction. The electrons' responses are plain r²SCAN's. The spectrum is of independent electrons on a finer mesh, with the empty bands raised by HSE06's shift. Tauc's line is fitted where α is 100,000 to 400,000 per cm. The index is at 1550 nm, from that spectrum alone. The index leaves out the defects' absorption, below the Tauc gap or under 0.25 eV in r²SCAN. A nearly gapless cell's index can be a fifth from the others'.", "check_against_measurements": {"summary": "Against measurements on chalcogenide films and glasses, this method's mean error, and its root-mean-square error in a change, were: density 3% low and 4% (32 cases, and 1 with no value); Young's modulus 14% low and 20% (32 cases); index 7% high and 11% (18 cases); dielectric constant κ 4% high and 24% (8 cases, and 2 with no value); Tauc gap 22% low and 29% (27 cases). Over amorphous materials of all sorts, they were 1% high and 2% for 50 bond lengths, and 1% high and 13% for 53 coordination numbers. Between like materials the Tauc gap did no better than predicting no change. There were too few cases to judge dielectric constant κ. No formation energy or thermal conductivity was compared.", "properties": {"density": {"bar": "met", "least_change_taken_as_resolved": "10%"}, "Young's modulus": {"bar": "missed, with an error in a change of 20%, against a bar of 13% and 44% for predicting no change", "least_change_taken_as_resolved": "22%"}, "refractive index": {"bar": "missed, with an error in a change of 11%, against a bar of 3.5% and 22% for predicting no change", "least_change_taken_as_resolved": "13%"}, "mean bond length": {"bar": "missed, with an error in a change of 2.7% among films, against a bar of 2% and 22% for predicting no change", "least_change_taken_as_resolved": "4%"}, "mean coordination number": {"bar": "missed, with an error in a change of 13% (15% among films), against a bar of 10% and 69% for predicting no change", "least_change_taken_as_resolved": "17%"}}, "failed": {"Tauc gap, between like materials": "an error in a change of 29%, against a bar of 9% and 24% for predicting no change"}}, "atoms_in_the_cell": {"Ge": 50, "Se": 50}, "density_g_per_cm3": 4.735, "youngs_modulus_gpa": 28.737, "mean_coordination": 3.08, "mean_bond_length_angstrom": 2.494, "formation_energy_ev_per_atom": -0.119, "static_dielectric_constant": 20.112, "refractive_index": 3.467, "tauc_gap_ev": 0.811, "bulk_modulus_gpa": 22.087, "shear_modulus_gpa": 11.198, "electronic_dielectric_constant": 10.739, "hse06_gap_between_levels_at_gamma_ev": 1.047, "failures": [], "structure_from_the_learned_potential": {"cubic_cell_side_angstrom": 13.81, "positions_angstrom": {"Ge": [[7.139, 7.591, 7.923], [4.423, 0.98, 0.726], [1.347, 11.3, 4.884], [3.977, 6.361, 10.981], [9.732, 8.074, 10.934], [4.029, 11.151, 1.908], [0.268, 5.824, 11.647], [11.958, 11.934, 3.996], [2.956, 12.175, 7.565], [0.644, 9.636, 2.179], [4.456, 3.411, 1.27], [11.226, 1.469, 5.074], [5.456, 2.479, 5.709], [9.097, 2.848, 7.898], [12.498, 0.117, 8.112], [13.096, 8.395, 13.372], [9.767, 12.301, 9.209], [3.652, 5.295, 7.015], [6.532, 4.985, 12.353], [13.047, 11.826, 11.517], [5.262, 11.743, 8.313], [1.216, 13.416, 8.877], [6.348, 10.201, 1.956], [11.724, 9.857, 5.675], [10.837, 4.963, 13.523], [6.193, 13.52, 3.598], [5.636, 12.786, 11.709], [11.172, 6.032, 6.946], [11.922, 8.61, 9.738], [11.942, 0.74, 1.158], [7.226, 8.973, 10.34], [2.517, 4.846, 0.523], [1.516, 4.791, 4.489], [3.84, 13.482, 2.792], [7.35, 10.992, 11.921], [10.398, 0.905, 11.354], [3.22, 12.402, 12.377], [11.527, 7.305, 3.15], [8.179, 0.077, 0.785], [5.105, 6.85, 1.193], [3.787, 8.45, 8.121], [4.23, 3.305, 3.7], [7.271, 3.95, 6.56], [7.052, 10.968, 6.667], [11.323, 3.914, 8.281], [8.886, 4.376, 11.486], [10.372, 3.725, 3.522], [13.14, 4.644, 0.906], [0.422, 3.131, 9.453], [8.971, 6.992, 6.239]], "Se": [[8.639, 10.155, 8.51], [4.754, 9.964, 9.904], [12.591, 2.854, 2.464], [6.275, 0.972, 12.907], [12.017, 5.366, 4.735], [6.638, 7.977, 2.702], [2.386, 0.564, 13.318], [6.498, 4.637, 1.008], [13.025, 13.459, 5.691], [0.185, 12.106, 2.615], [12.843, 0.306, 11.766], [1.125, 5.942, 2.24], [13.49, 8.65, 4.359], [1.572, 11.653, 10.696], [2.85, 13.162, 5.407], [1.977, 9.993, 7.371], [1.416, 5.259, 9.504], [6.228, 0.259, 5.937], [10.708, 7.468, 13.126], [3.742, 2.836, 7.262], [7.357, 1.562, 2.598], [12.126, 11.062, 9.326], [12.264, 10.722, 13.398], [9.765, 8.579, 4.568], [13.224, 2.622, 7.286], [3.027, 10.411, 13.664], [6.026, 5.368, 8.07], [12.705, 7.751, 7.601], [12.064, 3.519, 10.565], [2.894, 9.688, 3.452], [5.847, 13.706, 9.556], [4.055, 5.582, 4.451], [8.001, 10.198, 0.223], [9.65, 5.375, 1.796], [5.678, 8.848, 6.359], [8.038, 2.538, 10.024], [0.884, 3.397, 13.302], [2.089, 1.566, 9.953], [9.899, 1.755, 13.725], [4.543, 4.018, 11.519], [9.304, 6.005, 9.697], [7.542, 11.525, 3.547], [5.941, 7.347, 12.53], [2.002, 2.519, 3.663], [0.161, 8.409, 10.965], [8.054, 5.314, 4.786], [9.431, 12.203, 11.659], [2.356, 6.787, 12.87], [9.55, 0.802, 6.791], [10.467, 13.73, 3.159]]}}, "structure_relaxed_by_dft": {"cubic_cell_side_angstrom": 13.853, "positions_angstrom": {"Ge": [[7.224, 7.702, 7.863], [4.424, 0.986, 0.77], [1.293, 11.185, 4.904], [3.958, 6.297, 11.028], [9.815, 8.144, 10.944], [4.043, 11.218, 1.973], [0.301, 5.808, 11.719], [12.103, 12.023, 4.073], [3.003, 12.179, 7.6], [0.706, 9.679, 2.024], [4.395, 3.409, 1.326], [11.237, 1.512, 5.103], [5.41, 2.501, 5.759], [9.105, 2.876, 7.918], [12.578, 0.154, 8.112], [13.084, 8.317, 13.345], [9.945, 12.301, 9.237], [3.688, 5.352, 7.105], [6.523, 4.951, 12.443], [13.131, 11.848, 11.57], [5.318, 11.86, 8.378], [1.269, 13.482, 8.892], [6.346, 10.26, 2.012], [11.912, 9.795, 5.588], [10.762, 4.803, 13.465], [6.16, 13.58, 3.687], [5.564, 12.854, 11.771], [11.234, 6.076, 6.837], [12.052, 8.528, 9.668], [11.908, 0.7, 1.144], [7.281, 9.033, 10.325], [2.449, 4.822, 0.597], [1.569, 5.038, 4.597], [3.809, 13.555, 2.847], [7.312, 11.067, 11.919], [10.342, 0.875, 11.404], [3.182, 12.475, 12.496], [11.558, 7.182, 3.0], [8.159, 0.0, 0.905], [5.103, 6.898, 1.164], [3.913, 8.508, 8.077], [4.198, 3.366, 3.771], [7.269, 3.969, 6.568], [7.143, 11.147, 6.739], [11.318, 3.993, 8.223], [8.848, 4.44, 11.511], [10.343, 3.637, 3.451], [13.051, 4.762, 0.929], [0.411, 3.155, 9.518], [9.027, 7.044, 6.146]], "Se": [[8.743, 10.196, 8.518], [4.827, 9.991, 9.911], [12.565, 2.829, 2.391], [6.33, 0.943, 13.019], [12.064, 5.284, 4.673], [6.693, 8.009, 2.662], [2.334, 0.584, 13.456], [6.455, 4.627, 1.052], [13.135, 13.671, 5.661], [0.235, 12.128, 2.611], [12.846, 0.279, 11.779], [1.248, 6.063, 2.296], [13.53, 8.577, 4.142], [1.613, 11.682, 10.753], [2.849, 13.037, 5.376], [2.008, 9.976, 7.504], [1.517, 5.243, 9.58], [6.189, 0.286, 6.034], [10.684, 7.334, 13.084], [3.752, 2.882, 7.362], [7.38, 1.559, 2.701], [12.266, 11.044, 9.378], [12.32, 10.691, 13.416], [9.88, 8.578, 4.434], [13.276, 2.68, 7.328], [3.118, 10.439, 13.742], [6.083, 5.474, 8.062], [12.905, 7.649, 7.519], [12.049, 3.692, 10.493], [2.87, 9.693, 3.455], [5.637, 0.027, 9.653], [4.157, 5.654, 4.56], [7.907, 10.241, 0.205], [9.631, 5.324, 1.728], [5.749, 9.056, 6.307], [8.076, 2.561, 10.089], [0.778, 3.436, 13.378], [2.092, 1.58, 10.009], [9.842, 1.688, 13.797], [4.539, 3.953, 11.615], [9.265, 6.049, 9.734], [7.523, 11.577, 3.635], [6.026, 7.316, 12.546], [1.929, 2.696, 3.813], [0.204, 8.398, 11.0], [8.084, 5.288, 4.769], [9.452, 12.259, 11.695], [2.384, 6.761, 12.965], [9.64, 0.781, 6.916], [10.498, 13.753, 3.224]]}}, "run_times": ["melt and quench on a learned NEP in LAMMPS, and an anneal on PET-MAD-S 1.6, 6 runs (100 atoms): 1,397 to 1,467 s each on 4 vCPUs (AMD EPYC).", "r²SCAN+rVV10 relaxation in VASP, 6 runs (100 atoms): 383 to 1,181 s each on 16 vCPUs (AMD EPYC, Intel Xeon).", "r²SCAN response to a field in VASP, 4 runs (100 atoms): 1,326 to 2,323 s each on 16 vCPUs (AMD EPYC, Intel Xeon).", "r²SCAN+rVV10 force constants in VASP, 4 runs (100 atoms): 348 to 622 s each on 16 vCPUs (AMD EPYC, Intel Xeon).", "r²SCAN+rVV10 elastic constants in VASP, 6 runs (100 atoms): 581 to 1,309 s each on 16 vCPUs (Intel Xeon).", "HSE06 levels in VASP, 4 runs (100 atoms): 147 to 205 s each on 16 vCPUs (AMD EPYC, Intel Xeon).", "r²SCAN optical spectrum in VASP, 4 runs (100 atoms): 354 to 462 s each on 16 vCPUs (AMD EPYC, Intel Xeon)."]}